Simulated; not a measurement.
{"formula": "Cu4Al", "space_group": "P2_13", "property": "orbital make-up of the electronic states", "method": {"name": "r²SCAN, with Löwdin's projections of the states", "program": "our DFT code", "known_error": "In our tests on 61 crystals, our DFT code and VASP agreed within 0.05 eV on a centre and 1 point on a share nine times in ten, but another choice of orbitals often changes a share by 10 to 60% of itself, and typically moves a centre by 0.1 eV, or by 0.3 for an early metal's d and 0.7 for a metal's p."}, "notes": ["Our DFT code projects the states on free atoms' orbitals, made orthogonal by Löwdin's method, and our own script averages over energy, so counts and shares are approximate.", "A shell's centre is the mean energy of the middle 80% of its filled states, over all its element's atoms, and its marks are the means around their 10% and 90% points. Its count includes its share of the bonds, so a formally empty shell has one too.", "Energies are from the Fermi level, and states are counted down to −12 eV, or −17 for Al 3p. A shell may have gaps between its marks, so its centre is a mean and needn't be a level. Weight in a distant band can pull a mark far out, and the centre too.", "Densities of states are of both spins, and are converged to about 5%, except beside narrow peaks and in dips. Those at the Fermi level are averaged over about 0.1 eV, so beside a steep edge they take in its tail.", "The remaining notes are on the crystal's structure and ground state.", "A real form can lie above another if it is made at high pressure or temperature. DFT can also misrank two forms, as r²SCAN puts rutile above anatase, and hcp Co above bcc."], "caution": "Some of these results are doubtful; see the notes after them.", "values": {"filled_shells": {"Cu 3d": {"electrons_per_atom": 9.8, "centre_eV": -3.14, "lower_mark_eV": -4.6, "upper_mark_eV": -2.0}, "Al 3p": {"electrons_per_atom": 3.0, "centre_eV": -3.73, "lower_mark_eV": -7.0, "upper_mark_eV": -0.5}}, "states_at_the_fermi_level_per_eV_per_atom": 0.26, "mean_states_per_eV_per_atom_in_ranges_from_the_fermi_level": {"−1.5 to 0 eV": 0.41, "−0.3 to 0 eV": 0.34, "0 to 0.3 eV": 0.2, "0 to 1.5 eV": 0.19}, "shares_at_the_fermi_level_percent": {"Al 3p": 33, "Cu 3d": 27, "the rest": 40}, "states_at_the_fermi_level_per_eV_per_atom_of_its_element": {"Cu 3d": 0.09, "Al 3p": 0.44}}, "structure": {"cell": {"a": 6.247}, "sites": [["Cu", "4a", 0.0587, 0.0587, 0.0587], ["Cu", "12b", 0.0493, 0.8748, 0.7023], ["Al", "4a", 0.6899, 0.6899, 0.6899]], "relaxed_in": "r²SCAN", "starting_structure": "a calculated one from the Materials Project"}, "ground_state": {"method": "r²SCAN", "program": "our DFT code", "energy_above_hull_meV_per_atom": 39, "magnetic_order": "none"}, "notes_on_the_results": {"notes": ["Within 1.5 eV of the Fermi level the density of states, per eV and atom and averaged over about 0.1 eV, is highest (0.50) at −0.90 eV. Within 1.5 eV of the Fermi level it is lowest (0.13) at +1.20 eV.", "The rest of the states lies in shells that aren't named, such as most elements' outer s, or in no orbital, as between the atoms. At the Fermi level it is so large that the named shells are a poor description. Most metals' empty p shells aren't projected on, so their neighbours' counts and shares take in part of that weight.", "The remaining notes are on the crystal's structure and ground state.", "Another structure of this formula, one built by analogy with a form of CuAu₃Al, in space group P2_1/m, lies 38 meV per atom below the crystal."]}, "run_times": {"this_property": ["Our DFT code, r²SCAN single point with density of states (20 atoms, 6×6×6 k-mesh, 11×11×11 k-mesh for the density of states): 40 s on 16 vCPUs (AMD EPYC)."]}}